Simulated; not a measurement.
{"formula": "C12H14O4S", "space_group": "P2_1", "property": "spin–orbit splittings at the band edges", "method": {"name": "r²SCAN with spin–orbit coupling", "program": "dft", "known_error": "In our tests on 11 semiconductors with no atom heavier than tellurium, r²SCAN's split-off energies were typically 5% under the measured ones (in Carrier and Wei, arXiv:cond-mat/0403409), while its gaps are usually too narrow, and its spin splittings have had only one test against measurement (Sakano et al., arXiv:1205.3005)."}, "notes": ["The bands, and so the gap, were made self-consistent with spin–orbit coupling, with no atom moved.", "Coordinates of k are in the reciprocal axes of the conventional cell.", "The remaining notes are on the crystal's structure and ground state.", "In a crystal of molecules, the gap in r²SCAN+rVV10 was typically 35 to 45% narrower than by G₀W₀ in our tests."], "values": {"r²SCAN_gap_without_the_coupling_eV": 3.85, "r²SCAN_gap_with_the_coupling_eV": 3.85, "valence_top_at": "near k = (0.5, 0.33, −0.5)", "conduction_bottom_at": "zone-boundary point k = (0, 0, 0.5)", "valence_spin_splitting_meV": 0, "conduction_spin_splitting_meV": 0, "conduction_spin_splitting_coefficient_α_eV_Å": "under 0.05"}, "structure": {"cell": {"a": 9.568, "b": 5.462, "c": 10.995, "beta": 92.12}, "sites": [["C", "2a", 0.1184, 0, 0.3747], ["C", "2a", 0.1393, 0.2074, 0.9596], ["C", "2a", 0.1818, 0.0632, 0.5768], ["C", "2a", 0.192, 0.0896, 0.0634], ["C", "2a", 0.1915, 0.8966, 0.6853], ["C", "2a", 0.2021, 0.4205, 0.9187], ["C", "2a", 0.221, 0.4207, 0.3608], ["C", "2a", 0.2525, 0.1501, 0.3775], ["C", "2a", 0.3051, 0.1928, 0.128], ["C", "2a", 0.3153, 0.089, 0.5045], ["C", "2a", 0.3179, 0.5173, 0.982], ["C", "2a", 0.3696, 0.4047, 0.0879], ["H", "2a", 0.0499, 0.1308, 0.9095], ["H", "2a", 0.0907, 0.8872, 0.7281], ["H", "2a", 0.1446, 0.9226, 0.0948], ["H", "2a", 0.1417, 0.2429, 0.6017], ["H", "2a", 0.167, 0.4915, 0.4391], ["H", "2a", 0.155, 0.4531, 0.2795], ["H", "2a", 0.1604, 0.5085, 0.837], ["H", "2a", 0.2229, 0.7129, 0.6589], ["H", "2a", 0.2687, 0.9669, 0.752], ["H", "2a", 0.3184, 0.5226, 0.3539], ["H", "2a", 0.368, 0.6812, 0.9491], ["H", "2a", 0.3823, 0.236, 0.5414], ["H", "2a", 0.4263, 0.8131, 0.5748], ["H", "2a", 0.4588, 0.4786, 0.1393], ["O", "2a", 0.0503, 0.927, 0.2875], ["O", "2a", 0.0799, 0.958, 0.4886], ["O", "2a", 0.3872, 0.8656, 0.4951], ["O", "2a", 0.4905, 0.6795, 0.7073], ["S", "2a", 0.3771, 0.0417, 0.2611]], "relaxed_in": "r²SCAN+rVV10", "starting_structure": "a measured one from the Crystallography Open Database"}, "ground_state": {"method": "r²SCAN+rVV10", "program": "dft", "energy_above_hull_meV_per_atom": 202, "magnetic_order": "none"}, "notes_on_the_results": {"notes": ["Without the coupling, neither edge is a threefold level that lies clear of the other bands, so no split-off energy is given.", "Spins at the valence edge: the band's two branches lie within 1 meV of each other. The edge lies 0.192 Å⁻¹ from the zone-boundary point k = (0.5, 0.5, −0.5), where time reversal makes them meet, and 20 meV higher than the band there. That is more than the splitting, so the edge has been moved by something else, and no linear coefficient describes it.", "Spins at the conduction edge: the band's two branches lie within 1 meV of each other. Near the zone-boundary point k = (0, 0, 0.5) they have no splitting that is linear in k, or one with a coefficient under 0.05 eV Å.", "The remaining notes are on the crystal's structure and ground state.", "Its volume ends 6% smaller than in the measured structure from which it began. The calculation leaves out thermal and zero-point expansion."]}, "run_times": {"this_property": ["r²SCAN single point, 2 runs (62 atoms): 12 s (18 k-points) and 12 s (72 k-points) on 16 vCPUs.", "r²SCAN single point with band energies, 2 runs (62 atoms, 18 k-points): 42 s (bands at 32 k-points) and 69 s (bands at 57 k-points) on 16 vCPUs (Intel Xeon).", "r²SCAN+SOC single point with band energies (62 atoms, 18 k-points, with a search for the band edges over many further k-points): 4.3 min on 16 vCPUs (Intel Xeon).", "Together these used 1.8 vCPU-hours."]}}